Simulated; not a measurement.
{"formula": "CsPuGeTe3", "space_group": "P2_1/m", "property": "relaxed structure and formation energy", "method": {"name": "r²SCAN+rVV10", "program": "dft", "known_error": "On compounds of Pa to Cm in our tests, with or without rVV10, it missed over 50 measured formation enthalpies by 0.07 to 0.08 eV per atom and 147 volumes by 2.2% on average."}, "notes": ["A learned potential took the relaxation's first steps, and DFT finished it. No distortion of lower symmetry was looked for, except any that an order of spins or orbitals brings, so the crystal may be unstable against one.", "The values with spin–orbit coupling rest on a further run, with no atom moved and the spins started along c. All the others leave it out. With Pa to Cm we haven't tested the coupling's effect on the formation energy against measurement, and it can differ much between functionals and between programs.", "The hull is built from a list of measured and predicted phases of these elements, in the same method. Most of those were relaxed by a learned potential and then loosely by DFT, which in a few left the potential's cell as it was.", "In our tests the cohesive energies of Th to Cm missed by up to 1 eV per atom.", "The density takes Pu's mass number as 244.", "A label such as Te1 counts that element's sites, in the structure's order.", "Our list of phases has no other structure of this formula, so none was compared.", "A partly filled 5f shell has several states in r²SCAN, and a calculation can end in one that is up to 0.1 eV per atom above the lowest, with another gap and another ranking of the magnetic orders.", "The moments on plutonium are the spins alone, without the orbital moment, which opposes the spin and is usually as large or larger. The real moments on plutonium, and their order, may be quite different, or they may vanish. With five 5f electrons plutonium's real moment is about 1 μB at most, and with six it is zero, so a larger spin here doesn't mean a larger real moment.", "Plutonium has no stable isotope, so this crystal is radioactive.", "With moments on an open 5f shell, the gap in r²SCAN+rVV10 was typically one to two thirds of HSE06's in our tests, both without spin–orbit coupling, which may narrow them.", "With spin–orbit coupling a gap in r²SCAN+rVV10 is usually too narrow, so it needn't be nearer the real one than the gap without.", "r²SCAN+rVV10 can choose the wrong magnetic order, or give one to a crystal that really has none."], "caution": "Some of these results are doubtful; see the notes after them.", "structure": {"cell": {"a": 9.622, "b": 4.328, "c": 12.327, "beta": 112.74}, "sites": [["Cs", "2e", 0.2305, 0.25, 0.2812], ["Pu", "2e", 0.6282, 0.25, 0.1621], ["Ge", "2e", 0.1196, 0.25, 0.5513], ["Te", "2e", 0.1166, 0.25, 0.7662], ["Te", "2e", 0.6236, 0.25, 0.9064], ["Te", "2e", 0.6785, 0.25, 0.4315]], "relaxed_in": "r²SCAN+rVV10", "before_relaxation": {"source": "a calculated one from the Alexandria database", "space_group": "P2_1/m", "cell": {"a": 9.844, "b": 4.407, "c": 12.294, "beta": 112.47}, "sites": [["Cs", "2e", 0.2358, 0.25, 0.2806], ["Pu", "2e", 0.6388, 0.25, 0.1592], ["Ge", "2e", 0.1203, 0.25, 0.5581], ["Te", "2e", 0.1161, 0.25, 0.7775], ["Te", "2e", 0.5997, 0.25, 0.8971], ["Te", "2e", 0.6853, 0.25, 0.4257]]}}, "values": {"formation_energy_eV_per_atom": -0.977, "energy_above_hull_meV_per_atom": 36, "cohesive_energy_eV_per_atom": 3.65, "band_gap_eV": 0.53, "gap_is_direct": true, "least_direct_gap_eV": 0.53, "density_g_per_cm3": 5.84, "volume_Å3_per_atom": 39.45, "magnetic_order": "ferromagnetic", "kind_of_order_is_decided_in_this_method": false, "net_moment_μB_per_formula_unit": 5.0, "formation_energy_with_spin_orbit_eV_per_atom": -0.958, "band_gap_with_spin_orbit_eV": 0.36, "dimensions_of_bonding": 3, "is_polar": false, "nearest_neighbours_Å": {"Ge–Te": 2.66, "Pu–Te": 3.11, "Cs–Te": 3.81}, "neighbours": {"Cs": "7 Te at 3.81 to 3.98 Å and 1 Ge at 3.87 Å", "Pu": "6 Te (2 at 3.11, 3 at 3.13 and 1 at 3.17 Å) [PuTe₆ octahedron, angles 85 to 94°]", "Ge": "3 Te (1 at 2.66 and 2 at 2.86 Å) and 2 Ge at 3.05 Å [GeTe₃, with angles of 98 and 101°]", "Te1": "1 Ge at 2.66 Å, 2 Pu at 3.13 Å and 2 Cs at 3.83 Å", "Te2": "3 Pu (2 at 3.11 and 1 at 3.13 Å) and 2 Cs at 3.81 Å", "Te3": "2 Ge at 2.86 Å (98° apart), 1 Pu at 3.17 Å and 3 Cs (2 at 3.95 and 1 at 3.98 Å)"}, "lowest_mixture_of_other_formulas": [{"formula": "PuTe2", "space_group": "P4/nmm", "share_of_atoms": 0.5, "formation_energy_eV_per_atom": -1.239, "structure_is_from": "the Materials Project"}, {"formula": "Cs3GeTe3", "space_group": "C2/c", "share_of_atoms": 0.389, "formation_energy_eV_per_atom": -1.011, "structure_is_from": "the Materials Project"}, {"formula": "Ge", "share_of_atoms": 0.111}], "energy_above_that_mixture_meV_per_atom": 36}, "notes_on_the_results": {"notes": ["Through its 6 Te, Pu shares edges with 4 Pu and 2 Ge. Through its 3 Te, Ge shares edges with 2 Pu, and corners with 2 Ge (Ge–Te–Ge 98°). That count leaves out Cs.", "The formation energy is relative to bcc Cs, distorted δ-Pu (not its usual form, antiferromagnetic in r²SCAN+rVV10, unlike the real metal), diamond Ge and trigonal Te.", "The magnetic order is undecided, since the lowest states are too close to rank with confidence.", "The band gap is direct, at the zone-boundary point k = (0, 0, 0.5). Both edges of the gap belong to the majority spin. Here k is in the reciprocal axes of the conventional cell.", "Spin–orbit coupling changes the gap by at most a third, and on average narrows the direct gaps by under a third of the least one, so the bands are taken not to be inverted by it."]}, "run_times": {"relaxation_and_ground_state": ["The learned potential PET-OMat, first guess at the structure, which DFT may not use (12 atoms): 13 s on 4 vCPUs (Intel Xeon).", "r²SCAN+rVV10 single point (12 atoms, 18 k-points, spin-polarised): 8.4 min on 4 vCPUs (Intel Xeon).", "r²SCAN+rVV10 single point, 16 runs (spin-polarised): from 53 s (12 atoms, 60 k-points, light settings) to 5.0 min (48 atoms, 15 k-points, light settings) on 16 vCPUs, summing to 33 min.", "r²SCAN+rVV10 relaxation, 5 runs (spin-polarised): from 4.8 min (24 atoms, 54 k-points, 2 steps) to 17 min (12 atoms, 84 k-points, 12 steps) on 16 vCPUs, summing to 40 min.", "r²SCAN+rVV10 single point with band energies, 3 runs (12 atoms, spin-polarised): from 91 s (30 k-points, bands at 15 k-points) to 4.8 min (108 k-points, bands at 33 k-points) on 16 vCPUs, summing to 8.3 min.", "r²SCAN+rVV10+SOC single point with band energies, 2 runs (12 atoms, 30 k-points): 13 min (bands at 15 k-points) and 23 min (with a search for the band edges over many further k-points) on 16 vCPUs (Intel Xeon).", "Together these used 32 vCPU-hours."]}}